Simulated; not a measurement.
{"formula": "Lu3Al5O12", "space_group": "Ia-3d", "property": "vacancy", "of": {"defect": "O vacancy", "charge": 0}, "method": {"name": "r²SCAN supercell, relaxed in a fixed cell", "program": "dft", "known_error": "In 25 pure metals the vacancy's energy was 0.3 eV from the measured one on average and up to 1.1 eV off, and O's in twelve oxides 0.8 eV and up to 1.9; no alloy or metallic compound was checked, and of magnetic compounds only two oxides, whose O vacancies were 0.3 and 0.9 eV too high."}, "notes": ["It is in a supercell of 80 atoms that repeats every 10.3 Å.", "In the compound the chemical potential of O is at most its element's, and wherever it is lower, the vacancy costs less by as much.", "Only the neutral defect was calculated, though in a crystal with a gap a charged one may cost less.", "The remaining notes are on the crystal's structure and ground state.", "The gap in r²SCAN is typically 20 to 30% too narrow, by our tests."], "structure": {"cell": {"a": 11.898}, "sites": [["Lu", "24c", 0.125, 0, 0.25], ["Al", "16a", 0, 0, 0], ["Al", "24d", 0.375, 0, 0.25], ["O", "96h", 0.0298, 0.0522, 0.6495]], "relaxed_in": "r²SCAN", "starting_structure": "a calculated one from the Materials Project"}, "values": {"formation_energy_with_its_atom_put_in_its_element_eV": 6.92, "the_same_with_no_atom_moved_eV": 7.11, "element_as": "O₂ molecules", "change_of_net_moment_muB": 0.0}, "ground_state": {"method": "r²SCAN", "program": "dft", "energy_above_hull_meV_per_atom": 0, "magnetic_order": "none"}, "notes_on_the_results": {"notes": ["Relaxing moves the nearest atoms: 2 Al by between 0.17 Å inwards and 0.02 Å outwards.", "The crystal's gap in r²SCAN is 5.29 eV, and the vacancy leaves 2.0 electrons in it, about 2.5 eV above the valence band.", "A learned potential (PET-OMat) gave DFT its first guess, and found no other low minimum by pushing the atoms around this vacancy."]}, "run_times": {"this_property": ["The learned potential PET-OMat, relaxations of a supercell with a vacancy (79 atoms, 1 defect position): 45 s on 16 vCPUs (Intel Xeon).", "r²SCAN relaxation in a fixed cell, 2 runs (2×2×2 k-mesh): 31 s (80 atoms, 4 steps) and 37 s (79 atoms, 7 steps) on 16 vCPUs (AMD EPYC).", "r²SCAN single point, 4 runs (79 atoms): from 25 s (2×2×2 k-mesh) to 57 s (3×3×3 k-mesh) on 16 vCPUs (AMD EPYC), summing to 2.5 min.", "r²SCAN single point, 2 runs (80 atoms): 15 s (2×2×2 k-mesh) and 28 s (3×3×3 k-mesh) on 4 vCPUs.", "Together these used 73 vCPU-minutes.", "Its runs, timed or not, include those on the perfect crystal, but not any shared ones behind its element's energy."]}}